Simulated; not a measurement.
{"material": "amorphous HfAl₂O₅", "defect": "Nb in place of Hf", "method": "These results are calculated by density functional theory, in the hybrid HSE06 unless a key names another functional. The film is modelled by 6 periodic cells, with no surface, which were chosen from 8 for a low energy and a wide gap. First the learned potential PET-MAD-S 1.6 quenched them from the melt at about 70 K/ps, with springs to keep hot anions from pairing. r²SCAN then aged each by keeping whichever of over 100 local disturbances lowered it, and r²SCAN+rVV10 relaxed it to zero stress. Plain r²SCAN then relaxed its atoms once more. Each site is a random Hf atom of a cell. The film only relaxes about the defect, and isn't melted or annealed with it, so an impurity that was there during growth may be bonded otherwise. Our plane-wave PAW DFT code relaxed each charge at fixed volume and spin, first in r²SCAN (500 eV) from distorted starts and from the neighbouring charges' structures, and then in HSE06 (450 eV) from the best of those, at the k-point (¼, ¼, ¼), with Γ too for the band edges. Spin–orbit coupling and zero-point motion are left out. Charged cells have Kumagai and Oba's correction, and vertical levels that of Gake et al., both in our own code, with the film's dielectric constants from perturbation theory in r²SCAN, at Γ in one to three of its cells.", "known_error": "In our tests, mostly on vacancies, H and main-group guests in oxides and nitrides, a site's thermodynamic level in HSE06 moved by 0.05 eV in VASP at the same structures (root mean square), by 0.2 in a cell four times as large, and by 0.2 with 60% more starts, which moved a mean of six sites by 0.1. Most hardly moved, and a few by 1 eV or more. Those starts moved HSE06's vertical levels by 0.4 eV, and formation energies in both HSE06 and r²SCAN by 0.2, apart from two sites in Si₃N₄. Where we compared them, HSE06's gaps of such cells lay from about 1.5 eV under measured ones (SiO₂ and AlN) to about 1 over (Nb₂O₅), so whether a level near an edge is in a real film's gap isn't settled.", "check_against_measurements": "In HSE06, eleven vertical levels in amorphous oxides were 0.9 eV from measured absorption, photoemission and detrapping energies (root mean square), which misses our bar of 0.6, though an absorption also has the attraction that these leave out. The error in a change was 1.2 eV, against 2.1 for predicting none. HSE06's thermodynamic levels in two silicate glasses failed against redox potentials in melts: under 80% of pairs were in order, and changes were worse than predicting none. A melt compensates each charge and these cells don't, and the errors follow the defect's charge, by about 1 eV for each unit.", "definitions": "A level is the Fermi level at which two relaxed charges are equal in energy, whatever barrier lies between them. A vertical level keeps the atoms of its first charge, and has no attraction between electron and hole. Each method's edges are its own highest filled and lowest empty levels of the same cell with nothing added. They can be tail states, and they and the film's own traps can lie on the miscoordinated atoms that a fast quench leaves. U is the level at which a charge gains an electron less that at which it loses one. It is given only at sites where every carrier is on or beside the defect, and the spin on the Nb changes in both steps with no bond between anions made or broken, so its mean needn't be the difference of the mean levels. A carrier counts as spread if under about half of it lies in a sphere of 15 atoms' volume. So small a cell can't hold a shallow, hydrogen-like state. A state with no unpaired electron is spin-restricted. Each method has its own state of each charge, which is the lowest that it found, except that one with a spread carrier has to be 0.7 eV lower to count, and one with a carrier trapped elsewhere 0.5 eV. Charges that weren't tried can be lower, as the film itself can trap further carriers. A bond is any contact within 0.45 Å of the covalent radii's sum that no third atom bridges at over 80°. Formation energies have the Fermi level at the method's own valence edge, and exchange atoms with bcc Nb and hcp Hf. They leave out what the glass itself gained, where undoing the defect shows a gain. If the Nb held all the change, its formal valence would be the charge plus 4. An atom's spin or share is that in its Voronoi cell.", "charges_tried": ["+1", "0", "−1"], "site": "2 of 6", "place_angstrom": [2.6, 7.97, 8.03], "bonds_of_the_Hf_that_was_there_in_r2scan": "O at 1.98, O at 2.05, O at 2.08, O at 2.10, O at 2.18, O at 2.25, O at 2.29 Å", "the_host_cells_atoms_by_number_of_bonds_in_r2scan": {"Al": {"4": 13, "5": 8, "6": 7}, "Hf": {"6": 6, "7": 7, "8": 1}, "O": {"2": 2, "3": 49, "4": 19}}, "structure_before_relaxing_made_from_the_r2scan_host": {"lattice_angstrom": [[10.732, -0.236, -0.228], [-0.23, 10.615, 0.02], [-0.227, 0.023, 10.949]], "positions_angstrom": {"Al1": [4.7, 9.43, 9.65], "Al2": [2.92, 1.14, 8.83], "Al3": [5.49, 3.4, 0.52], "Al4": [5.31, 6.59, 3.25], "Al5": [2.24, 4.52, 8.93], "Al6": [5.73, 9.26, 7.14], "Al7": [6.22, 8.2, 0.74], "Al8": [2.58, 7.55, 4.81], "Al9": [5.25, 9.54, 4.17], "Al10": [9.05, 7.23, 0.06], "Al11": [7.95, 2.32, 3.15], "Al12": [4.5, 2.11, 3.25], "Al13": [7.86, 7.38, 3.32], "Al14": [5.04, 6.18, 6.59], "Al15": [5.91, 1.43, 9.15], "Al16": [9.43, 2.27, 7.7], "Al17": [-0.6, 1.37, 5.15], "Al18": [4.65, 0.27, 1.13], "Al19": [2.67, 4.89, 3.55], "Al20": [5.08, 3.78, 8.22], "Al21": [10.55, 3.86, 3.59], "Al22": [0.62, 2.43, 10.45], "Al23": [8.09, 4.91, 1.52], "Al24": [1.06, 1.83, 2.57], "Al25": [8.66, 4.99, 9.36], "Al26": [5.43, 4.01, 4.84], "Al27": [6.66, 6.83, 8.88], "Al28": [0.74, 5.28, 6.14], "Hf29": [8.53, -0.19, 9.1], "Hf30": [0.55, 10.45, 7.16], "Hf31": [2.9, 3.01, 6.3], "Hf32": [6.69, 1.67, 5.87], "Hf33": [3.79, 6.57, 0.07], "Hf34": [10.46, 7.96, 4.89], "Hf35": [9.47, 9.7, 1.72], "Hf36": [1.23, 9.52, 10.48], "Hf37": [2.37, 10.08, 3.18], "Hf38": [0.43, 5.35, 0.76], "Hf39": [8.85, 2.06, 0.38], "Hf40": [9.8, 7.6, 8.19], "Hf41": [8.47, 5.2, 6.17], "O42": [7.37, 1.32, 10.04], "O43": [5.61, 3.12, 9.79], "O44": [8.56, 1.0, 2.12], "O45": [9.34, 3.96, -0.15], "O46": [6.26, 10.12, 8.63], "O47": [1.96, 6.53, 0.77], "O48": [9.52, 6.05, 1.44], "O49": [4.96, 7.33, 1.59], "O50": [9.13, 8.64, 3.42], "O51": [10.24, 9.81, 8.72], "O52": [1.07, 6.51, 4.94], "O53": [5.51, 7.72, 10.0], "O54": [2.69, 1.59, 3.19], "O55": [4.2, 3.96, 3.42], "O56": [10.38, 6.22, 6.79], "O57": [1.9, 4.11, 4.96], "O58": [4.45, 4.78, 0.48], "O59": [4.18, 9.16, 7.9], "O60": [0.35, -0.11, 5.1], "O61": [10.02, 4.21, 5.24], "O62": [8.95, 3.92, 7.9], "O63": [4.89, 0.15, 2.99], "O64": [1.16, 4.1, 10.24], "O65": [5.64, 5.45, 8.22], "O66": [8.44, 1.53, 4.71], "O67": [5.61, 9.82, 0.44], "O68": [3.46, 6.46, 3.61], "O69": [-0.24, 8.7, 0.62], "O70": [7.01, 5.95, 2.56], "O71": [1.09, 4.65, 2.64], "O72": [3.33, 3.12, 8.55], "O73": [2.4, 1.25, 7.08], "O74": [1.44, 8.68, 6.45], "O75": [8.18, 8.29, 9.41], "O76": [8.15, 6.2, 7.97], "O77": [7.16, 3.35, 1.19], "O78": [6.3, 2.51, 3.73], "O79": [7.91, 8.2, 1.21], "O80": [7.03, 3.76, 5.82], "O81": [9.57, 8.8, 6.56], "O82": [0.73, 0.12, 2.37], "O83": [0.29, 2.5, 1.15], "O84": [4.73, 2.02, 1.36], "O85": [9.45, 0.06, -0.01], "O86": [5.92, 10.25, 5.67], "O87": [3.42, 6.95, 6.39], "O88": [2.99, 6.09, 9.05], "O89": [5.65, 2.14, 7.56], "O90": [9.93, 6.18, 9.88], "O91": [-0.16, 1.77, 6.82], "O92": [1.49, 4.33, 7.38], "O93": [4.53, 2.18, 5.2], "O94": [6.24, 8.18, 3.67], "O95": [9.89, 1.83, 9.33], "O96": [4.4, 0.63, 9.7], "O97": [8.98, 3.76, 2.75], "O98": [2.82, 10.04, 1.22], "O99": [1.99, 10.06, 8.61], "O100": [8.11, 1.12, 7.39], "O101": [6.15, 7.59, 7.14], "O102": [7.46, 5.95, 10.43], "O103": [1.76, 1.18, 10.21], "O104": [3.13, 8.56, 10.18], "O105": [1.31, 8.53, 3.74], "O106": [0.9, 7.92, 9.18], "O107": [0.13, 2.37, 3.92], "O108": [3.63, 9.02, 4.52], "O109": [5.69, 5.81, 4.9], "O110": [8.69, 6.62, 4.74], "O111": [4.43, 4.34, 6.48], "Nb112": [2.6, 7.97, 8.03]}}, "gap_in_hse06_ev": 5.89, "gap_in_r2scan_ev": 4.81, "levels": [{"charges": "+1/0", "above_valence_edge_in_hse06_ev": 4.2, "below_conduction_edge_in_hse06_ev": 1.68, "above_valence_edge_in_r2scan_ev": 3.51}, {"charges": "0/−1", "above_valence_edge_in_hse06_ev": 5.1, "below_conduction_edge_in_hse06_ev": 0.79, "above_valence_edge_in_r2scan_ev": 4.15}], "vertical_levels": [{"from_charge": "+1", "to_charge": "0", "above_valence_edge_in_hse06_ev": 5.33, "below_conduction_edge_in_hse06_ev": 0.55}, {"from_charge": "0", "to_charge": "+1", "above_valence_edge_in_hse06_ev": 3.06, "below_conduction_edge_in_hse06_ev": 2.83}, {"from_charge": "0", "to_charge": "−1", "above_valence_edge_in_hse06_ev": 6.11, "below_conduction_edge_in_hse06_ev": -0.22, "notes_on_hse06": ["Here it lies within the conduction band."]}, {"from_charge": "−1", "to_charge": "0", "above_valence_edge_in_hse06_ev": 3.48, "below_conduction_edge_in_hse06_ev": 2.41}], "u_by_charge_in_hse06_ev": {"0": 0.9}, "states_in_hse06": [{"charge": "+1", "unpaired_electrons": 0, "lowest_of_the_charges_tried_at_fermi_levels": "below 4.20 eV", "formation_energy_in_r2scan_ev": -0.02, "correction_included_in_hse06_ev": 0.04, "bonds_of_the_added_Nb": "O at 1.90, O at 1.95, O at 1.96, O at 2.03, O at 2.10, O at 2.17, O at 2.21 Å", "unpaired_electrons_tried_in_either_method": [0], "starts": {"HSE06": 1, "r²SCAN": 6}, "largest_force_ev_per_angstrom": 0.013}, {"charge": "0", "unpaired_electrons": 1, "carriers": "on or beside the defect", "lowest_of_the_charges_tried_at_fermi_levels": "above 4.20 eV and below 5.10 eV", "formation_energy_in_r2scan_ev": 3.49, "bonds_of_the_added_Nb": "O at 1.98, O at 2.03, O at 2.06, O at 2.08, O at 2.17, O at 2.20, O at 2.24 Å", "atoms_with_most_spin": [{"atom": "Nb112", "spin": 0.75}], "unpaired_electrons_tried_in_either_method": [1], "starts": {"HSE06": 1, "r²SCAN": 8}, "largest_force_ev_per_angstrom": 0.01}, {"charge": "−1", "unpaired_electrons": 0, "carriers": "on or beside the defect", "lowest_of_the_charges_tried_at_fermi_levels": "above 5.10 eV", "formation_energy_in_r2scan_ev": 7.64, "correction_included_in_hse06_ev": 0.27, "bonds_of_the_added_Nb": "O at 2.02, O at 2.07, O at 2.09, O at 2.15, O at 2.21, O at 2.22, O at 2.31, O at 2.60 Å", "other_minima": [{"uncorrected_energy_over_this_in_hse06_ev": 0.04, "unpaired_electrons": 2}, {"uncorrected_energy_over_this_in_hse06_ev": 0.18, "unpaired_electrons": 0}], "unpaired_electrons_tried_in_either_method": [0, 2], "starts": {"HSE06": 3, "r²SCAN": 13}, "largest_force_ev_per_angstrom": 0.04, "relaxed_positions_of_atoms_that_moved_over_0.15_angstrom": {"Al6": [5.56, 9.24, 7.16], "Al13": [7.79, 7.41, 3.58], "Al21": [10.64, 3.94, 3.8], "Al23": [8.11, 4.91, 1.87], "Al28": [0.95, 5.41, 6.25], "Hf30": [0.6, 10.29, 7.15], "Hf34": [10.5, 8.06, 4.76], "Hf40": [10.05, 7.64, 8.28], "O45": [9.4, 3.89, -0.29], "O47": [2.03, 6.3, 0.87], "O56": [11.29, 6.41, 7.22], "O59": [4.03, 9.06, 7.92], "O61": [10.11, 4.38, 5.45], "O70": [7.02, 6.0, 2.74], "O74": [1.66, 8.78, 6.19], "O76": [8.36, 6.24, 7.83], "O81": [9.74, 8.69, 6.51], "O92": [1.5, 4.18, 7.4], "O97": [8.97, 3.83, 3.06], "O102": [7.49, 5.98, 10.26], "O104": [3.16, 8.59, 10.36], "O105": [1.3, 8.56, 3.58], "O106": [1.01, 7.89, 9.61], "O110": [8.74, 6.65, 4.88], "Nb112": [2.24, 7.98, 8.0]}}]}